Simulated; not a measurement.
{"formula": "VF2", "space_group": "P4_2/mnm", "property": "quasiparticle band gap", "method": {"name": "G₀W₀ from r²SCAN, without phonons or spin–orbit coupling, but for the values that name the coupling", "program": "VASP 6.6.1", "known_error": "In our tests on 16 magnetic insulators of 3d metals, G₀W₀ from r²SCAN missed the measured gap, mostly an optical one, by 0.35 eV on average and by 1.1 at worst, and was usually too narrow."}, "notes": ["The d orbitals of V are filled as in the ground state, but neither r²SCAN nor G₀W₀ has a U.", "Whether the gap is direct is judged in the zone of the magnetic cell, which is twice as large as the crystal's primitive cell and folds its bands.", "Excitations within a partly filled d shell can absorb light far below this gap.", "VASP gives the quasiparticle levels, in the ground state's magnetic order, and our own scripts extrapolate them in k-points and basis and interpolate them between k-points.", "The remaining notes are on the crystal's structure and ground state.", "r²SCAN+U can choose the wrong magnetic order, or give one to a crystal that really has none."], "caution": "Some of these results are doubtful; see the notes after them.", "values": {"band_gap_eV": 4.57, "gap_type": "indirect, but nearly direct", "least_direct_gap_eV": 4.59, "numerical_error_eV": 0.09, "band_gap_with_spin_orbit_eV": 4.57, "band_gap_in_r²SCAN_eV": 2.07, "quasiparticle_weight_at_valence_top": 0.75, "quasiparticle_weight_at_conduction_bottom": 0.85}, "structure": {"cell": {"a": 4.825, "c": 3.224}, "sites": [["V", "2a", 0, 0, 0], ["F", "4f", 0.3043, 0.3043, 0]], "relaxed_in": "r²SCAN+U (U = 1 eV on V)", "starting_structure": "a measured one from the Crystallography Open Database"}, "ground_state": {"method": "r²SCAN+U", "program": "our DFT code", "energy_above_hull_meV_per_atom": 0, "band_gap_eV": 2.57, "magnetic_order": "antiferromagnetic"}, "notes_on_the_results": {"notes": ["Other k-points, in another valley or along a flat band, lie so near an edge in energy that whether the gap is direct is too close to tell.", "By their charge within the atoms' spheres, the states at the top are 79% V d, and those at the bottom 12% F s. At the bottom, most of the charge lies between the spheres. At the k-points that were calculated, the lowest empty level with 35% or more of its charge in d orbitals lies 1.37 eV above the bottom. It has 71% in them, with most on V. In r²SCAN that margin is 0.52 eV. In these runs r²SCAN's own gap is 2.07 eV. The electrons' permittivity ε∞, in the RPA on r²SCAN's orbitals, is 2.5 on the finest mesh. The quasiparticles' weights Z are 0.75 at the top and 0.85 at the bottom.", "Convergence: meshes of 6 and 16 k-points, with the screening and the empty bands cut off at 100 eV, put the two edge states 4.09 eV apart. Extrapolating the mesh changes that by 0.00 eV, and extrapolating the basis by +0.48 eV. These steps are numerical, and only their sum is G₀W₀'s gap. The basis's effect was found on a coarse mesh, with cutoffs of up to 370 eV, and carried to these states by a fit on their orbitals. The gap's numerical error is about ±0.09 eV, mostly from the basis.", "With spin–orbit coupling and the spins along c, the gap is 4.57 eV and the lowest empty d level lies 1.36 eV above the bottom. The shifts are those of like states in PBEsol+U, at the edges' k-points and others near them in energy. They are found in a fixed potential, so any reordering of the d orbitals is left out. Self-consistent r²SCAN+U was tried first, but didn't finish, or didn't reach this state or find its like levels."]}, "run_times": {"this_property": ["Our DFT code, r²SCAN+U single point with band energies (12 atoms, 256 k-points, bands at 4 k-points, spin-polarised): 10 s on 16 vCPUs (AMD EPYC)."]}}